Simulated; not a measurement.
{"formula": "Ag2CdSiSe4", "space_group": "I-42m", "property": "point defect", "of": {"defect": "Fe on Cd's site"}, "method": {"name": "DD-RSH-CAM supercell at one k-point, with the atoms held where r²SCAN+rVV10 left them after a search in PBEsol, and corrected for its size", "program": "VASP 6.6.1, with our DFT code for the band gap and the permittivities, and pydefect 0.10.1 for the correction", "known_error": "Only four levels of V to Ni in semiconductors were checked, which were 0.5 eV from measured ones on average and up to 1.2."}, "notes": ["Charges from +4 to −2 were calculated, in a supercell of 48 atoms whose images lie 11.0 Å apart. There, at one mean-value k-point, away from Γ, VASP relaxed 33 defect structures with PBEsol, and then, with r²SCAN+rVV10, the best at each charge that the defect held. A relaxation stops, often at its first step in the second functional, once it is predicted to gain under 4 meV more in the first or 8 meV in the second, and that gain is counted. One that runs out of steps may have up to 50 meV left. The size correction (after Kumagai and Oba) uses a static permittivity of 9.1 to 10.7 by axis.", "Where Fe has a partly filled d or f shell, its levels are less sure, since its structures and spins come from semilocal functionals, and a hybrid too can misplace such a shell.", "An electron that might trap itself beside it wasn't sought. Only the nearest neighbours are listed, so longer bonds may be left out.", "The remaining notes are on the crystal's structure and ground state.", "Another structure of this formula, one from our own calculations in space group I-4, lies 12 meV per atom below the crystal.", "r²SCAN+rVV10 puts Cu's and Ag's filled d levels too high, so such a compound's gap is typically 0.6 to 1.1 eV too narrow, and can close."], "structure": {"cell": {"a": 5.805, "c": 12.01}, "sites": [["Ag", "4d", 0, 0.5, 0.25], ["Cd", "2a", 0, 0, 0], ["Si", "2b", 0, 0, 0.5], ["Se", "8i", 0.2217, 0.2217, 0.3846]], "relaxed_in": "r²SCAN+rVV10", "starting_structure": "a calculated one, made by putting other elements into a structure from the Materials Project or the Crystallography Open Database and relaxing it with the learned potential PET-OMat"}, "values": {"host_band_gap_eV": 1.8, "stable_charges": [0], "transition_levels": []}, "ground_state": {"method": "r²SCAN+rVV10", "program": "our DFT code", "energy_above_hull_meV_per_atom": 30, "magnetic_order": "none"}, "notes_on_the_results": {"notes": ["VASP then ran DD-RSH-CAM on five of the defect's structures and on the perfect cell, with the atoms held. Those are the states that were stable in r²SCAN or might become so, with any other spin that lay lowest in PBEsol but that neither of the two could hold, and the hybrid hasn't tested any other charge. The valence-band top is the perfect cell's highest level, moved by r²SCAN's step from its k-point to the true top, and the gap of 1.8 eV is DD-RSH-CAM's by our DFT code. DD-RSH-CAM's share of exact exchange falls from 100% at short range to 14% at long range, which is the inverse of the crystal's electronic permittivity, and is half way between at 0.4 Å.", "The defect is neutral at every Fermi level, with no level found in the gap. No positive state was found to be stable in the gap (though the crossing (+1/0) lies only 0.28 eV inside the valence band). No negative state was found to be stable in the gap.", "Counting from the valence-band top, the study from r²SCAN+rVV10's energies, in HSE06's gap of 1.4 eV, has (+1/0) at 0.17 eV. That puts (+1/0) 1.23 eV below HSE06's conduction-band bottom.", "At a charge of 0, with four unpaired electrons and 98% of the atoms' spin on one Fe, it has 4 Se at 2.48 Å, where Cd had 4 Se at 2.67 Å.", "In DD-RSH-CAM some of the charge is in a band at a charge of +4 and +2, so those are left out."]}, "run_times": {"this_property": ["Our DFT code, r²SCAN DFPT permittivity and Born charges with their ground state (8 atoms, 147 k-points, 8×8×8 k-mesh for the density and further k-points of its own for the field's response): 89 s on 16 vCPUs (AMD EPYC).", "Our DFT code, RPA@r²SCAN dielectric matrix at one q-point with its ground state (8 atoms, 4 k-points, 844 empty bands, 150 eV screening cutoff): 20 s on 16 vCPUs (AMD EPYC).", "Our DFT code, DD-RSH-CAM single point (8 atoms, 75 k-points): 52 s on 16 vCPUs (AMD EPYC).", "Our DFT code, DD-RSH-CAM's screened stand-in single point with band energies (8 atoms, 75 k-points, bands at 2 k-points): 78 s on 16 vCPUs (Intel Xeon).", "Our DFT code, r²SCAN single point, 2 runs (8 atoms): 8 s (200 k-points) and 9 s (75 k-points) on 4 vCPUs.", "Our DFT code, r²SCAN single point with band energies, 3 runs (8 atoms): from 7 s (5×5×5 k-mesh, bands at 4 k-points) to 16 s (147 k-points, bands at 71 k-points) on 4 vCPUs, summing to 34 s.", "Our DFT code, HSE06 single point with band energies (8 atoms, 75 k-points, bands at 2 k-points): 79 s on 16 vCPUs (Intel Xeon).", "Our DFT code, r²SCAN DFPT Γ-point phonons, permittivity and Born charges with their ground state (8 atoms, 147 k-points, 8×8×8 k-mesh for the density and further k-points of its own for the field's response): 8.8 min on 4 vCPUs (Intel Xeon Platinum 8259CL).", "pydefect, finite-size charge corrections, 41 runs: 2 to 4 s each on 4 vCPUs, summing to 1.7 min.", "Its runs, timed or not, include those on the perfect crystal, and the semilocal search for the defect's structures."]}}